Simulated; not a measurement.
{"formula": "CaHPO4", "space_group": "P1", "property": "effective masses", "method": {"name": "r²SCAN without spin–orbit coupling or phonons, as the bare bands' conductivity masses, averaged over each edge's carriers at 300 K", "program": "The DFT code and BoltzTraP2 26.3.1", "known_error": "We have no test on bands as narrow as its holes', whose masses depend strongly on the functional, and whose real carriers often hop as small polarons, while in our tests the electrons' masses of 12 semiconductors were 8% off HSE06's."}, "notes": ["A carrier's mass is the harmonic mean over directions.", "The distance to the next band is the least at one k-point, among the states within 0.1 eV of the edge.", "A density-of-states mass gives the effective density of states at 300 K, and can lie under the conductivity mass where a band isn't parabolic.", "Values are capped at 50 mₑ. A heavier mass is only rough, and the interpolation's noise can make it far too light.", "The remaining notes are on the crystal's structure and ground state.", "The gap in r²SCAN is typically 20 to 30% too narrow, by our tests."], "caution": "The crystal's structure or ground state is in some doubt; see the notes after the results.", "structure": {"cell": {"a": 6.63, "b": 6.913, "c": 7.003, "alpha": 75.92, "beta": 83.64, "gamma": 88.43}, "sites": [["Ca", "1a", 0, 0, 0], ["Ca", "1a", 0.1229, 0.4108, 0.5453], ["Ca", "1a", 0.395, 0.8995, 0.6055], ["Ca", "1a", 0.7236, 0.5485, 0.939], ["H", "1a", 0.3056, 0.2559, 0.218], ["H", "1a", 0.5622, 0.7005, 0.2961], ["H", "1a", 0.6759, 0.2366, 0.8138], ["H", "1a", 0.8261, 0.1736, 0.3173], ["P", "1a", 0.1833, 0.5012, 0.986], ["P", "1a", 0.5034, 0.9983, 0.0608], ["P", "1a", 0.6124, 0.4059, 0.4768], ["P", "1a", 0.9389, 0.9171, 0.5476], ["O", "1a", 0.0389, 0.6697, 0.0111], ["O", "1a", 0.0494, 0.0586, 0.6408], ["O", "1a", 0.0682, 0.3559, 0.9012], ["O", "1a", 0.0823, 0.7486, 0.5205], ["O", "1a", 0.2293, 0.3877, 0.2053], ["O", "1a", 0.3497, 0.9857, 0.9214], ["O", "1a", 0.3826, 0.5702, 0.8622], ["O", "1a", 0.4075, 0.0442, 0.252], ["O", "1a", 0.444, 0.2551, 0.5583], ["O", "1a", 0.5018, 0.6173, 0.4319], ["O", "1a", 0.6444, 0.816, 0.1], ["O", "1a", 0.6621, 0.177, 0.9615], ["O", "1a", 0.7299, 0.3813, 0.2838], ["O", "1a", 0.7374, 0.8486, 0.6676], ["O", "1a", 0.7601, 0.4045, 0.6313], ["O", "1a", 0.8982, 0.0382, 0.3293]], "relaxed_in": "r²SCAN", "starting_structure": "a calculated one from the Materials Project"}, "values": {"electron_mass_mₑ": 0.54, "electron_masses_by_direction_mₑ": {"at 10° from [1−11]": 0.52, "at 11° from [1−1−1]": 0.55, "at 17° from [110]": 0.57}, "electron_density_of_states_mass_mₑ": 0.54, "effective_density_of_conduction_states_at_300_K_per_cm3": 9.9e+18, "conduction_bottom_at": "Γ", "distance_to_the_next_conduction_band_eV": 1.18, "hole_mass_mₑ": 17, "hole_masses_by_direction_mₑ": {"at 10° from [11−1]": 7.9, "at 13° from [111]": 26, "at 7° from [1−10]": "over 50"}, "hole_density_of_states_mass_mₑ": 14, "effective_density_of_valence_states_at_300_K_per_cm3": 1.4e+21, "valence_top_at": "Γ", "distance_to_the_next_valence_band_eV": 0.09}, "ground_state": {"method": "r²SCAN", "program": "dft", "energy_above_hull_meV_per_atom": 0, "magnetic_order": "none"}, "notes_on_the_results": {"notes": ["Holes, whose edge lies at Γ: 7.94 mₑ at 10° from [11−1], 25.6 at 13° from [111] and 86 at 7° from [1−10], with a harmonic mean of 17.0. Their density-of-states mass, with all bands and valleys, is 14.4 mₑ. At the edge's own wavevector, the next band lies 0.25 eV lower. Among the states within 0.1 eV of the edge, that vertical distance falls to about 0.09 eV.", "The remaining notes are on the crystal's structure and ground state.", "Learned potentials relaxed some other structures of this formula and put them higher, and DFT didn't calculate them, so one may still be lower."]}, "run_times": {"this_property": ["r²SCAN single point with band energies, 6 runs (28 atoms, 36 k-points): from 13 s (bands at 1 k-point) to 50 s (bands at 294 k-points) on 16 vCPUs (AMD EPYC), summing to 3.8 min.", "BoltzTraP2, band interpolation and Boltzmann transport (28 atoms, 6 bands, 594 irreducible k-points): 10 s on 4 vCPUs (AMD EPYC).", "Together these used 62 vCPU-minutes."]}}